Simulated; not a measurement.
{"formula": "Sr3BiFe2O9", "space_group": "P-3m1", "property": "magnetic ground state among collinear orders", "method": {"name": "r²SCAN+U (U = 2.5 eV on Fe)", "program": "dft", "known_error": "On oxides and halides with a U in our tests, it told rightly whether a magnet has a net moment or is an antiferromagnet in 158 of 184, missed measured ordered moments by 0.3 μB on average, and gave an order to 10 of 11 that really have none. Its competing phases and elements may have used any of our builds. Put on one zero, their energies agreed within 0.13 meV per atom in nine of ten, but about one magnetic run in fifty ended in another state."}, "notes": ["The moments are spins alone, and a site's is that within a sphere whose radius is about 0.4 of its atom's shortest bond.", "A label such as O1 counts that element's sites, in the structure's order.", "The values with spin–orbit coupling rest on a further run, with no atom moved and the spins started along c. All the others leave it out."], "caution": "Some of these results are doubtful; see the notes after them.", "structure": {"cell": {"a": 5.624, "c": 6.947}, "sites": [["Sr", "1a", 0, 0, 0], ["Sr", "2d", "1/3", "2/3", 0.3163], ["Bi", "1b", 0, 0, 0.5], ["Fe", "2d", "1/3", "2/3", 0.8438], ["O", "3e", 0.5, 0, 0], ["O", "6i", 0.1711, 0.8289, 0.676]], "relaxed_in": "r²SCAN+U (U = 2.5 eV on Fe)", "starting_structure": "a calculated one from the Alexandria database"}, "values": {"magnetic_order": "antiferromagnetic", "kind_of_order_is_decided_in_this_method": true, "net_moment_μB_per_formula_unit": 0.0, "site_moments_μB": {"Fe": [3.72, -3.72], "O1": [0.08, -0.08], "O2": [0.04, -0.04]}, "with_spin_orbit": {"sizes_of_spin_moments_μB": {"Fe": 3.72}}, "without_it_on_the_same_k_points": {"sizes_of_spin_moments_μB": {"Fe": 3.72}}, "list_of_orders": [{"order": "the ground state's order (spins opposed in none of the Fe–Fe pairs at 3.90 Å and all at 5.78 Å)", "energy_meV_per_magnetic_atom": -24}, {"order": "parallel spins", "energy_meV_per_magnetic_atom": 0}, {"order": "spins opposed in 1/3 of the Fe–Fe pairs at 3.90 Å and 2/3 at 5.78 Å", "energy_meV_per_magnetic_atom": 9.3}, {"order": "spins opposed in 1/3 of the Fe–Fe pairs at 3.90 Å and 1/3 at 5.78 Å", "energy_meV_per_magnetic_atom": 14.2}, {"order": "spins opposed in all of the Fe–Fe pairs at 3.90 Å and none at 5.78 Å", "energy_meV_per_magnetic_atom": 155}]}, "ground_state": {"method": "r²SCAN+U", "program": "dft", "energy_above_hull_meV_per_atom": 37}, "notes_on_the_results": {"notes": ["By their coarse meshes of k-points, the list's energies can be several meV off.", "Spins are parallel out to 5.62 Å, and opposed in all of the Fe–Fe pairs at 5.78 Å and in none at 6.85 Å. The spins form (001) layers 2.2 to 4.8 Å apart, two up and two down. The pairs that O bridges at over 140° are Fe–O–Fe at 3.91 Å (180°), all parallel.", "This is the lowest state found from nine collinear starts. The list's distances and energies, per Fe, are from rougher runs with fewer k-points, on the structure relaxed from parallel spins. With the two compared states relaxed and with the full k-points, this state lies 34 meV per Fe below parallel spins. The list leaves out further states, from +48 up.", "The Fe ions lie on a symmetry axis and, by a rough count from the net moment, may have their d level partly filled, and no run started from a Jahn–Teller distortion that alternates from ion to ion. So r²SCAN+U could have missed a gap that needs such a distortion, or an order of the orbitals or charges.", "The electrons with a U may settle in several states, and this is the lowest that a search found in this cell.", "The ground state's Fermi level lies about 0.5 eV below a gap of about 0.8 eV, with 2 holes between them for every 30 atoms.", "The crystal comes out as a metal with its U, which suits insulators: a U favours moments, and an order of charges or orbitals that would open a gap can be missed."]}}